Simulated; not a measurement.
{"formula": "PbCuMn2Cl8", "space_group": "Cmmm", "property": "band gap", "method": {"name": "HSE06, without phonons or spin–orbit coupling, but for the values that name the coupling", "program": "dft", "known_error": "In our tests on 44 magnetic insulators of 3d metals, HSE06 missed the measured gap, mostly an edge of absorption, by 0.7 eV on average, and was usually too wide."}, "notes": ["Whether the gap is direct is judged in the zone of the magnetic cell, which is twice as large as the crystal's primitive cell and folds its bands.", "HSE06 can hold up moments and open a false gap in a compound that is really a metal, as many with one d electron or a mixed valence are.", "That is with the moments along c, and is only an estimate, since a magnet's band edges may be other states in the two methods.", "The remaining notes are on the crystal's structure and ground state.", "r²SCAN binds monovalent Cu in halides too weakly against divalent Cu and the metal, by 0.3 to 0.5 eV for each Cu atom in our tests against measurement. So it makes the real CuCl, CuBr and CuI unstable, and halides with less Cu too stable.", "r²SCAN+U+rVV10 can choose the wrong magnetic order, or give one to a crystal that really has none."], "caution": "The crystal's structure or ground state is in some doubt; see the notes after the results.", "values": {"band_gap_eV": 1.62, "gap_type": "indirect, but nearly direct", "least_direct_gap_eV": 1.65, "band_gap_with_spin_orbit_eV": 1.61, "sizes_of_the_largest_moments_within_atomic_spheres_μB": {"Mn": 4.47, "Cu": 0.66}}, "structure": {"cell": {"a": 8.438, "b": 8.928, "c": 7.753}, "sites": [["Pb", "2a", 0, 0, 0], ["Cu", "2d", 0, 0, 0.5], ["Mn", "4l", 0, 0.5, 0.2678], ["Cl", "4i", 0, 0.324, 0], ["Cl", "4j", 0, 0.3067, 0.5], ["Cl", "8o", 0.1985, 0, 0.2909]], "relaxed_in": "r²SCAN+U+rVV10 (U = 1.7 eV on Mn)", "starting_structure": "a calculated one from the Alexandria database"}, "ground_state": {"method": "r²SCAN+U+rVV10", "program": "dft", "energy_above_hull_meV_per_atom": 76, "band_gap_eV": 0.49, "band_gap_with_spin_orbit_eV": 0.48, "magnetic_order": "antiferromagnetic"}, "notes_on_the_results": {"notes": ["The gap with spin–orbit coupling is HSE06's, less the 0.01 eV that the coupling takes from the gap in r²SCAN+U+rVV10 on this structure.", "The coupling changes the ground state's gap by at most a third, and on average narrows its direct gaps by under a third of the least one, so the bands are taken not to be inverted by it.", "The remaining notes are on the crystal's structure and ground state.", "The crystal's relaxation moved far from the starting structure.", "The crystal's relaxation began in space group C2/m with 12 atoms in the primitive cell, and ended within 0.03 Å of the higher symmetry of space group Cmmm."]}, "run_times": {"this_property": ["HSE06 single point with band energies (24 atoms, 16 k-points, bands at 4 k-points, spin-polarised): 1.7 min on 16 vCPUs (Intel Xeon)."]}}